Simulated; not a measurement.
{"formula": "AgPtCl2F4", "space_group": "C2/m", "property": "lattice thermal conductivity", "of": {"temperature_K": 300}, "method": {"name": "harmonic phonons by finite displacements in r²SCAN", "program": "Our DFT code for the forces and phonopy 4.13 for the interpolation, with our own scripts for the force constants and sums", "known_error": "In our tests of r²SCAN, 11 of 136 crystals with a measured structure had an imaginary mode, and in 7 crystals whose lowest mode was at 20i to 73i cm⁻¹, VASP's lay within 9 cm⁻¹ of it."}, "notes": ["The electrons are smeared by 0.15 eV, which weakens any anomaly that comes from the Fermi surface.", "The k-points can move a metal's low modes far: in our tests a denser mesh raised one by half in one metal, and made a large imaginary one real in another.", "The spectrum is that of this magnetic state, and weak moments that the real metal lacks could hide an instability.", "Wavevectors q are in the reciprocal axes of the conventional cell.", "The values leave out spin–orbit coupling.", "The remaining notes are on the crystal's structure and ground state.", "Without a U, r²SCAN can turn an insulating oxide or halide with moments into a metal.", "r²SCAN can give a metal moments that are too large, or that the real one lacks, and can choose the wrong order."], "caution": "The crystal's structure or ground state is in some doubt; see the notes after the results.", "structure": {"cell": {"a": 9.228, "b": 6.521, "c": 4.967, "beta": 119.1}, "sites": [["Ag", "2a", 0, 0, 0], ["Pt", "2d", 0, 0.5, 0.5], ["Cl", "4i", 0.2533, 0, 0.5067], ["F", "8j", 0.0813, 0.2853, 0.8117]], "relaxed_in": "r²SCAN", "starting_structure": "a calculated one, made by putting other elements into a structure from the Materials Project or the Crystallography Open Database and relaxing it with the learned potential PET-OMat"}, "values": {"conductivity_W_per_m_K": null}, "ground_state": {"method": "r²SCAN", "program": "our DFT code", "energy_above_hull_meV_per_atom": 21, "magnetic_order": "ferromagnetic", "kind_of_order_is_decided_in_this_method": false}, "notes_on_the_results": {"notes": ["No conductivity was calculated, since the Boltzmann equation needs every phonon to be real.", "There are imaginary modes at 1 of the 6 wavevectors that were calculated. The lowest calculated mode is 20i cm⁻¹ at q = (0, 0, 1/2). It has 54% of its kinetic energy on Pt, 24% on F and 22% on Cl, and moves the atoms mostly along b. So in r²SCAN the crystal would distort at 0 K, but that functional can invent such a mode in a magnetic metal. In our test it gave a stable ferromagnet (hcp Co) a mode of about 250i cm⁻¹ in two codes, where PBEsol has a real one at 266 cm⁻¹.", "The remaining notes are on the crystal's structure and ground state.", "The crystal's relaxation began in space group P-1 with 8 atoms in the primitive cell, and ended within 0.03 Å of the higher symmetry of space group C2/m.", "The magnetic order is undecided, since the lowest states are too close to rank with confidence."]}, "run_times": {"this_property": ["Our DFT code, r²SCAN single point, 98 runs (spin-polarised): from 17 s (8 atoms, 768 k-points) to 6.5 min (16 atoms, 896 k-points) on 16 vCPUs, summing to 3.2 h.", "phonopy, phonon spectrum and thermal properties from given force constants (8 atoms): 2 s on 4 vCPUs (Intel Xeon).", "phonopy, phonon density of states from given force constants (8 atoms): 2 s on 4 vCPUs (Intel Xeon).", "Together these used 50 vCPU-hours."]}}